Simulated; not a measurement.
{"formula": "SrPdGa3", "space_group": "Cmcm", "property": "optical response and colour of a metal", "method": {"name": "r²SCAN", "program": "dft", "known_error": "In our tests on 21 metals, its reflectance near 633 nm missed the measured one by 4 percentage points in the median, but by 19 to 28 in copper, TiN and AuAl₂, and in an earlier test by 38 in VN."}, "notes": ["The spectrum is that of independent particles, without local fields or spin–orbit coupling. The free electrons' damping isn't calculated, but taken as 0.1 eV. The transitions between bands are smeared by 0.1 eV, and their lifetimes, which would smooth peaks and dips, are left out.", "A reflectance is a flat surface's at normal incidence, and the colour is that of its mirror reflection in daylight. They and ε are means over polarisations. The film is free-standing and has that mean ε, and the sunlight is AM1.5G. The sphere is far smaller than the wavelength, and a value for a range is a mean over photon energy.", "The lowest plasmon is taken as the first energy at which ε₁ rises through zero with an ε₂ under 2, or under 5 if that zero is sharp. The strongest peak of energy loss can lie far higher. Over 8 eV ε₁ often grazes zero, so the plasmon can be many eV wide, and another zero could have counted. Its energy hasn't been tested against measurement."], "values": {"unscreened_plasma_energy_of_free_electrons_eV": 4.11, "least_unscreened_plasma_energy_over_polarisations_eV": 3.66, "polarisation_of_plasmon_and_onset": "along c", "lowest_plasmon_eV": 12.49, "interband_onset_eV": null, "reflectance_percent": {"450 nm": 49, "550 nm": 61, "633 nm": 64, "650 nm": 63}, "permittivity_at_633_nm": {"ε1": -9.4, "ε2": 21}, "interband_ε2": {"0.5 eV": 65, "0.75 eV": 55, "1 eV": 40, "1.25 eV": 31, "1.5 eV": 28, "2 eV": 20, "3 eV": 10, "5 eV": 6.2}, "plasmonic_quality_−ε1/ε2_at_633_nm": 0.44, "colour_CIELAB": {"L*": 82, "a*": -1, "b*": 11, "C*": 11}, "sunlight_absorbed_by_an_opaque_piece_percent": 38, "daylight_through_a_10_nm_film_percent": 27, "width_of_hyperbolic_range_eV": 0.0, "absorption_of_a_small_sphere_in_water_um2_per_um3": {"400 to 700 nm": 21, "700 to 1350 nm": 4.8}, "mean_interband_ε2_from_800_to_2500_nm": 42}, "structure": {"cell": {"a": 6.437, "b": 10.433, "c": 6}, "sites": [["Sr", "4c", 0, 0.2356, 0.25], ["Pd", "4c", 0, 0.901, 0.25], ["Ga", "4c", 0, 0.6595, 0.25], ["Ga", "8e", 0.2799, 0, 0]], "relaxed_in": "r²SCAN", "starting_structure": "a calculated one from the Materials Project"}, "ground_state": {"method": "r²SCAN", "program": "dft", "energy_above_hull_meV_per_atom": 0, "magnetic_order": "none"}, "notes_on_the_results": {"notes": ["The free electrons' plasma energy is 4.11 eV (4.1 along a, 3.7 along b and 4.5 along c). The plasmon is given for light polarised along c, where the crystal conducts best. With the transitions between bands, the lowest plasmon lies at 12.49 eV, where that polarisation's ε₁ rises through zero and ε₂, with the free electrons' part, is 0.62.", "For light polarised along c, the ε₂ of the transitions between bands is already over 1 at 0.3 eV, the lowest energy that is looked at, so no onset is given. A clear window, in which it stays under 1 just above the plasmon, is looked for only where the plasmon lies under 5 eV.", "At 633 nm, depending on the polarisation, it reflects 66% along a, 59% along b and 67% along c, a contrast of 8 points.", "The absorption of a small sphere of it in water has no strong, clear peak between 0.5 and 5 eV, but rises to 86 μm² per μm³ by 5 eV. The sphere's plasmon needs ε₁ near −3.5 and a small ε₂.", "From 2.82 eV to 4.21 eV, ε₁ is negative for one polarisation and positive for another. But to count as hyperbolic it has to be larger in size than ε₂ in both, and no such range is 0.05 eV wide. Within that stretch it comes nearest at 2.96 eV, where ε is −2.4 + 9.6i along a, 2.1 + 8.5i along b and −2.1 + 11i along c."]}, "run_times": {"this_property": ["r²SCAN single point with independent-particle optics (10 atoms, 300 k-points, 78 empty bands): 28 min on 4 vCPUs (AMD EPYC)."]}}